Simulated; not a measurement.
{"formula": "SrPd4AlSn2", "space_group": "R-3m", "property": "electric field gradients and quadrupole couplings", "method": {"name": "r²SCAN", "program": "our DFT code", "known_error": "In our tests on 74 crystals, 83 quadrupole couplings of various elements lay typically 10% from the measured ones, and within 25% four times in five, though small ones can be far off."}, "notes": ["The gradients are for atoms at rest. Vzz is the tensor's principal value of largest size. A coupling is the size of eQVzz/h, for the isotope's tabulated quadrupole moment Q (Stone, IAEA, INDC(NDS)-0833, 2021). A site's number counts its element's sites in the structure's order.", "Spin–orbit coupling is left out, which can move the gradients at and beside Sn. In our tests it moved some heavy elements' by next to nothing, and Bi's in Bi₂Se₃ by over half."], "caution": "Some of these results are doubtful; see the notes after them.", "values": {"sites": {"Sr": {"Vzz_1e21_V_per_m2": -1.71, "asymmetry": 0.0, "isotope": "87Sr", "quadrupole_coupling_size_MHz": 12.6, "highest_NQR_line_MHz": 2.1}, "Pd1": {"Vzz_1e21_V_per_m2": 0.88, "asymmetry": 0.0, "isotope": "105Pd", "quadrupole_coupling_size_MHz": 14.0, "highest_NQR_line_MHz": 4.21}, "Pd2": {"Vzz_1e21_V_per_m2": 4.89, "asymmetry": 0.0, "isotope": "105Pd", "quadrupole_coupling_size_MHz": 78.1, "highest_NQR_line_MHz": 23.4}, "Al": {"Vzz_1e21_V_per_m2": -0.88, "asymmetry": 0.0, "Vzz_axis": "along c (towards a neighbouring Pd)", "isotope": "27Al", "quadrupole_coupling_size_MHz": 3.13, "highest_NQR_line_MHz": 0.938}, "Sn": {"Vzz_1e21_V_per_m2": 6.96, "asymmetry": 0.0}}}, "structure": {"cell": {"a": 4.495, "c": 27.555}, "sites": [["Sr", "3a", 0, 0, 0], ["Pd", "6c", 0, 0, 0.1411], ["Pd", "6c", 0, 0, 0.4113], ["Al", "3b", 0, 0, 0.5], ["Sn", "6c", 0, 0, 0.243]], "relaxed_in": "r²SCAN", "starting_structure": "a calculated one from the Alexandria database"}, "ground_state": {"method": "r²SCAN", "program": "our DFT code", "energy_above_hull_meV_per_atom": 80, "magnetic_order": "none"}, "notes_on_the_results": {"notes": ["By Löwdin's projections, Al's p orbital along the axis of Vzz holds 0.69 electrons, and the two across it 0.73 each on average. These counts move charge from anions to cations, so they compare only between sites with like neighbours, and to about 0.03 electron. In our tests an imbalance of under 0.2 electron followed the gradient poorly.", "The gradient at Pd1 and Pd2 is what is left of large parts that cancel. In our repeats of gradients over 0.3 × 10²¹ V/m² that passed our other checks, our DFT code's and VASP's sizes differed by over a quarter at 3 of 36 sites of Pd and 12 of 55 of Pt.", "At Sr, Pd1, Pd2 and Sn, a coarser mesh of k-points may change the gradient by up to a quarter, or by 0.04 × 10²¹ V/m² where it is small."]}, "run_times": {"this_property": ["Our DFT code, r²SCAN single point with electric field gradients, 2 runs (8 atoms): 9 s (1,372 k-points) and 12 s (2,700 k-points) on 16 vCPUs (AMD EPYC).", "Our DFT code, r²SCAN single point (8 atoms, 722 k-points): 14 s on 4 vCPUs (AMD EPYC).", "Together these used 6.5 vCPU-minutes."]}}